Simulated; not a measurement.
{"guest": "Ta", "face": "Rh(110)", "about": "Ta in place of Rh, from the face inwards. That bears on whether it gathers at the face of a growing film of Rh, or is buried in it.", "method": "Plane-wave PAW DFT in VASP 6.6.1, with its usual datasets at 450 eV. rev-vdW-DF2 made the structures, from the proposals of the learned potential PET-MAD. RPBE, BEEF-vdW and r²SCAN+rVV10 are single points on those, with all lengths scaled to each one's own lattice. The face is an ideal one, in a small cell with no other defect, and energies are electronic unless they say otherwise. The slab is Rh48, 9.3 Å thick with its lowest 12 atoms held, in a cell of 0.61 nm² by 22.9 Å. Its k-mesh is 3×3 for structures and 4×4 shifted for energies, which are extrapolated from a Gaussian smearing of 0.2 eV, and have a dipole correction. The slab's runs have no spin, and each state was tested for a magnet from one start in rev-vdW-DF2. Against rev-vdW-DF2's, lengths are +1.2% in RPBE, +1.2% in BEEF-vdW, -0.3% in r²SCAN+rVV10. The guest is counted from solid Ta, and the atom that it replaces from solid Rh.", "search": "One Rh atom was replaced in each of 4 of its planes. At each site, PET-MAD relaxed 32 starts up to 1.5 Å off the site, and DFT the lowest one or two that stayed within 2.4 Å of it and left the other atoms on theirs. Any structure in which whole planes of the film had slid was set aside, even if lower, since these values are for the unfaulted film. The guest may be lower between the atoms, on top of the face, or where a neighbour has filled the site, none of which is sought here, and nor is any barrier.", "known_errors": ["Our check against measurements, mostly quoted ones, had only lone atoms in pure metals, with no halogen and only two on a lattice site. It added the interstitials' zero-point energies. For the deepest H's energy against the enthalpy of solution in the bulk, in 14 cases (H), rev-vdW-DF2 was off by a mean 0.11 eV (24% of their mean size), and by 21% in the changes between them, which met our mark. The first figure is 42% in RPBE, 52% in BEEF-vdW and 23% in r²SCAN+rVV10. For the face's state against the deepest, beside the enthalpy of segregation, in 15 cases (C, S, Si and H), rev-vdW-DF2 was off by a mean 0.29 eV (23% of their mean size), and by 56% in the changes between them, which missed our mark. The first figure is 25% in RPBE, 25% in BEEF-vdW and 30% in r²SCAN+rVV10. Those on a lattice site were off by 0.70 eV (50%) and 0.75 eV (79%), against measurements that we had marked beforehand as weak.", "In random samples, the differences between a case's states and tops moved by a mean 0.01 eV (1% of their mean size) and at most 0.10 eV, in 174 cases, with two more k-points each way in rev-vdW-DF2. Lone atoms' formation energies then moved by a mean 0.01 eV (1% of their mean size) and at most 0.14 eV, in 171 cases. The Bader charges' grid wasn't tested.", "Our DFT code, a second code with its own datasets, differed on the energies between states and tops by a mean 0.02 eV (1% of their mean size) and at most 0.14 eV, in 122 cases, and in r²SCAN+rVV10 by a mean 0.02 eV (1% of their mean size) and at most 0.15 eV, in 122 cases. It didn't repeat the formation energies.", "On lattice sites, a larger slab moved those differences in rev-vdW-DF2 by a mean 0.11 eV (13% of their mean size) and at most 0.53 eV, in 18 cases, and the formation energies by a mean 0.09 eV (5% of their mean size) and at most 0.59 eV, in 20 cases.", "Between the atoms, a larger slab moved those differences in rev-vdW-DF2 by a mean 0.08 eV (4% of their mean size) and at most 0.37 eV, in 9 cases, and the formation energies by a mean 0.05 eV (4% of their mean size) and at most 0.20 eV, in 9 cases.", "With three times the starts, on the same potential, 1 of 119 states and 1 of 15 tops were new or over 0.05 eV lower."], "sites": [{"site_under_the_outermost_atoms_Å": 0.0, "the_guest_lies": "in the site", "formation_energy_eV": {"rev-vdW-DF2": -1.72, "RPBE": -1.57, "BEEF-vdW": -1.5, "r²SCAN+rVV10": -1.85, "range": "0.35 eV, 21% of their mean size", "signs": "agree"}, "energy_over_that_at_5.2_Å_eV": {"rev-vdW-DF2": 0.39, "RPBE": 0.53, "BEEF-vdW": 0.63, "r²SCAN+rVV10": 0.37, "range": "0.26 eV, 54% of their mean size", "signs": "agree"}, "in_rev-vdW-DF2": {"move_off_the_site_Å": 0.02, "height_over_the_clean_face's_outermost_atoms_Å": -0.02, "nearest_neighbours_Å": {"Rh": [2.54, 2.58, 2.58, 2.59, 2.59, 2.68, 2.68]}, "bader_charge_e": 1.25, "largest_move_of_a_film_atom_Å": 0.05, "it_and_its_neighbours_Å": "Ta 0.00 0.00 -0.02; Rh 0.00 0.00 -2.56; Rh -1.34 -1.89 -1.16; Rh 1.34 1.89 -1.16; Rh 2.23 -0.63 -1.17; Rh -2.23 0.63 -1.17; Rh 0.90 -2.52 0.05; Rh -0.90 2.52 0.05"}}, {"site_under_the_outermost_atoms_Å": 1.2, "the_guest_lies": "in the site", "formation_energy_eV": {"rev-vdW-DF2": -2.37, "RPBE": -2.33, "BEEF-vdW": -2.31, "r²SCAN+rVV10": -2.53, "range": "0.22 eV, 9% of their mean size", "signs": "agree"}, "energy_over_that_at_5.2_Å_eV": {"rev-vdW-DF2": -0.26, "RPBE": -0.22, "BEEF-vdW": -0.19, "r²SCAN+rVV10": -0.31, "range": "0.12 eV, 49% of their mean size", "signs": "agree"}, "in_rev-vdW-DF2": {"move_off_the_site_Å": 0.09, "height_over_the_clean_face's_outermost_atoms_Å": -1.12, "nearest_neighbours_Å": {"Rh": [2.61, 2.61, 2.61, 2.61, 2.68, 2.68, 2.75, 2.75, 2.75, 2.75, 2.8]}, "bader_charge_e": 1.44, "largest_move_of_a_film_atom_Å": 0.06, "it_and_its_neighbours_Å": "Ta 0.00 0.00 -1.12; Rh -1.36 -1.89 0.05; Rh 1.36 1.89 0.05; Rh 2.25 -0.62 0.05; Rh -2.25 0.62 0.05; Rh 0.90 -2.53 -1.20; Rh -0.90 2.53 -1.20; Rh -1.35 -1.90 -2.57; Rh 1.35 1.90 -2.57; Rh 2.25 -0.63 -2.57; Rh -2.25 0.63 -2.57; Rh 0.00 0.00 -3.91"}}, {"site_under_the_outermost_atoms_Å": 4.0, "the_guest_lies": "in the site", "formation_energy_eV": {"rev-vdW-DF2": -2.23, "RPBE": -2.22, "BEEF-vdW": -2.22, "r²SCAN+rVV10": -2.35, "range": "0.13 eV, 6% of their mean size", "signs": "agree"}, "energy_over_that_at_5.2_Å_eV": {"rev-vdW-DF2": -0.11, "RPBE": -0.11, "BEEF-vdW": -0.1, "r²SCAN+rVV10": -0.13, "range": "0.03 eV, 27% of their mean size", "signs": "agree"}, "in_rev-vdW-DF2": {"move_off_the_site_Å": 0.06, "height_over_the_clean_face's_outermost_atoms_Å": -3.89, "nearest_neighbours_Å": {"Rh": [2.67, 2.67, 2.68, 2.68, 2.68, 2.68, 2.69, 2.69, 2.7, 2.7, 2.71, 2.71]}, "bader_charge_e": 1.47, "largest_move_of_a_film_atom_Å": 0.1, "it_and_its_neighbours_Å": "Ta 0.00 0.00 -3.89; Rh 0.89 -2.52 -3.93; Rh -0.89 2.52 -3.93; Rh -1.34 -1.90 -5.22; Rh 1.34 1.90 -5.22; Rh 2.24 -0.63 -5.22; Rh -2.24 0.63 -5.22; Rh 1.36 1.91 -2.56; Rh -1.36 -1.91 -2.56; Rh 2.26 -0.63 -2.56; Rh -2.26 0.63 -2.56; Rh 0.00 0.00 -1.18; Rh 0.00 0.00 -6.61"}}, {"site_under_the_outermost_atoms_Å": 5.2, "the_guest_lies": "in the site", "formation_energy_eV": {"rev-vdW-DF2": -2.11, "RPBE": -2.1, "BEEF-vdW": -2.13, "r²SCAN+rVV10": -2.23, "range": "0.13 eV, 6% of their mean size", "signs": "agree"}, "in_rev-vdW-DF2": {"move_off_the_site_Å": 0.02, "height_over_the_clean_face's_outermost_atoms_Å": -5.25, "nearest_neighbours_Å": {"Rh": [2.67, 2.67, 2.67, 2.67, 2.67, 2.68, 2.68, 2.69, 2.71, 2.71, 2.71, 2.71]}, "bader_charge_e": 1.45, "largest_move_of_a_film_atom_Å": 0.08, "it_and_its_neighbours_Å": "Ta 0.00 0.00 -5.25; Rh 0.89 -2.52 -5.22; Rh -1.34 -1.90 -3.93; Rh -0.89 2.52 -5.22; Rh 1.34 1.90 -3.93; Rh 0.00 0.00 -7.92; Rh 2.24 -0.63 -3.93; Rh -2.24 0.63 -3.93; Rh 0.00 0.00 -2.55; Rh -1.35 -1.91 -6.62; Rh 1.35 1.91 -6.62; Rh 2.25 -0.63 -6.62; Rh -2.25 0.63 -6.62"}}], "run_times": ["rev-vdW-DF2 single points on a crystal at several volumes in VASP, 2 runs (1 atoms): 361 to 398 s each on 16 vCPUs (AMD EPYC).", "RPBE single points on a crystal at several volumes in VASP, 2 runs (1 atoms): 25 to 28 s each on 16 vCPUs (AMD EPYC, Intel Xeon).", "BEEF-vdW single points on a crystal at several volumes in VASP, 2 runs (1 atoms): 242 to 386 s each on 16 vCPUs (AMD EPYC, Intel Xeon).", "r²SCAN+rVV10 single points on a crystal at several volumes in VASP, 2 runs (1 atoms): 82 to 97 s each on 16 vCPUs (AMD EPYC).", "a search with the learned potential PET-MAD, 5 runs (48 atoms): 32 to 74 s each on 16 vCPUs (AMD EPYC, Intel Xeon).", "rev-vdW-DF2 relaxation of a slab in VASP, with the learned potential PET-MAD choosing the steps, 6 runs (48 atoms): 747 to 1,099 s each on 16 vCPUs (AMD EPYC, Intel Xeon).", "rev-vdW-DF2 single point on a slab in VASP, with Bader's charges by critic2, 5 runs (48 atoms): 709 to 1,294 s each on 16 vCPUs (AMD EPYC, Intel Xeon).", "RPBE, BEEF-vdW and r²SCAN+rVV10 single points on a slab in VASP, 5 runs (48 atoms): 1,880 to 3,689 s each on 16 vCPUs (AMD EPYC, Intel Xeon).", "rev-vdW-DF2 test for spin in VASP, 5 runs (48 atoms): 2,443 to 7,636 s each on 16 vCPUs (AMD EPYC, Intel Xeon)."]}